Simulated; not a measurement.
{"formula": "HfS2", "space_group": "R-3m", "property": "point defect", "of": {"defect": "interstitial H"}, "method": {"name": "r²SCAN+rVV10 supercell at one k-point, searched from several starting structures in PBEsol, corrected for its size, and set against HSE06's band edges", "program": "VASP 6.6.1, with our DFT code for the band edges and the permittivity, and pydefect 0.10.1 for the correction", "known_error": "Hydrogen's levels were 0.07 eV from measured ones on average in eight semiconductors; formation energies were 0.5 eV off for Schottky and Frenkel pairs, nearly all in halides, and a like calculation of neutral oxygen vacancies was 0.8 eV off."}, "notes": ["Charges from +1 to −1 were calculated, in a supercell of 48 atoms whose images lie 10.3 Å apart. There, at one mean-value k-point, away from Γ, VASP relaxed eleven defect structures with PBEsol, and then, with r²SCAN+rVV10, the best at each charge that the defect held. A relaxation stops, often at its first step in the second functional, once it is predicted to gain under 4 meV more in the first or 8 meV in the second, and that gain is counted. One that runs out of steps may have up to 50 meV left. The size correction (after Kumagai and Oba) uses a static permittivity of 5 to 36 by axis.", "The remaining notes are on the crystal's structure and ground state.", "The gap in r²SCAN+rVV10 is typically 20 to 30% too narrow, by our tests."], "caution": "Some of these results are doubtful; see the notes after them.", "values": {"host_band_gap_eV": 1.78, "stable_charges": [1, -1], "further_charges_may_be_stable": true, "transition_levels": [{"charges": "+1/-1", "above_valence_band_eV": 1.7, "below_conduction_band_eV": 0.07}], "formation_energy_with_fermi_level_at_valence_band_top_eV": {"+1": -0.03, "-1": 3.38}, "formation_energy_with_fermi_level_in_mid_gap_eV": 0.86, "growth_for_these_energies": {"favours_the_defect": "most", "chemical_potentials_from_elements_at_0_K_eV": {"H": -0.71}, "in_equilibrium_with": ["H₂ gas at 1000 K and 1 bar"]}}, "structure": {"cell": {"a": 3.633, "c": 18.021}, "sites": [["Hf", "3a", 0, 0, 0], ["S", "6c", 0, 0, 0.2536]], "relaxed_in": "r²SCAN+rVV10", "starting_structure": "a calculated one from the Alexandria database"}, "ground_state": {"method": "r²SCAN+rVV10", "program": "our DFT code", "energy_above_hull_meV_per_atom": 7, "magnetic_order": "none"}, "notes_on_the_results": {"notes": ["Aligned by the mean electrostatic potential, HSE06's valence-band top lies 0.31 eV below r²SCAN+rVV10's, and its conduction-band bottom 0.18 eV above r²SCAN+rVV10's, whose gap is 1.28 eV with the supercell's settings. These values leave out spin–orbit coupling, which hardly changes the ground state's gap. Unless it is said below, a deep level stays put while those edges move, so its depth changes by that edge's shift.", "The level (+1/−1) takes more than one electron at once, but there the charge 0 lies 0.06 eV higher by a hydrogen-like estimate, so near that a negative U isn't shown.", "At a charge of +1, it has 1 S at 1.33 Å. At a charge of −1, it has 3 Hf at 2.02 Å and 4 S at 2.39 to 2.42 Å.", "H₂ is taken as no richer than at 1000 K and 1 bar, and all else is at 0 K. Steam and hydrogen's other gaseous compounds are counted only as solids at 0 K, so in a crystal that hydrogen reduces easily the true formation energy is higher. With the Fermi level less than 0.03 eV above the valence-band top its energy is below zero, so it would form until it had pushed the Fermi level back.", "The level (+1/−1) lies so near the conduction-band bottom that the charge −1 may not be stable. Only the nearest neighbours are listed, so longer bonds may be left out.", "The remaining notes are on the crystal's structure and ground state.", "The crystal lies 7 meV per atom above another structure of this formula, in space group P-3m1."]}, "run_times": {"this_property": ["Our DFT code, r²SCAN single point, 2 runs (3 atoms): 3 s (196 k-points) and 4 s (500 k-points) on 4 vCPUs (AMD EPYC).", "Our DFT code, r²SCAN single point with band energies, 3 runs (3 atoms): from 5 s (196 k-points, bands at 16 k-points) to 6 s (196 k-points, bands at 99 k-points) on 4 vCPUs (AMD EPYC), summing to 16 s.", "Our DFT code, HSE06 single point with band energies (3 atoms, 256 k-points, bands at 3 k-points): 31 s on 16 vCPUs (AMD EPYC).", "Our DFT code, r²SCAN DFPT Γ-point phonons, permittivity and Born charges with their ground state (3 atoms, 242 k-points, further k-points of its own for the field's response): 21 s on 4 vCPUs (AMD EPYC).", "pydefect, finite-size charge corrections, 11 runs: 2 to 3 s each on 4 vCPUs, summing to 26 s.", "Its runs, timed or not, include those on the perfect crystal, and any on an element, but not those behind its hull of competing phases."]}}